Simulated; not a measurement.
{"formula": "CsBa2Mn2H11", "space_group": "I4/mmm", "property": "relaxed structure and formation energy", "method": {"name": "r²SCAN", "program": "dft", "known_error": "On magnetic metals in our tests, it missed measured formation enthalpies by 0.08 eV per atom and volumes by 2% on average. Its competing phases and elements may have used any of our builds. Put on one zero, their energies agreed within 0.13 meV per atom in nine of ten, but about one magnetic run in fifty ended in another state."}, "notes": ["A learned potential took the relaxation's first steps, and DFT finished it. No distortion of lower symmetry was looked for, except any that an order of spins or orbitals brings, so the crystal may be unstable against one.", "The hull is built from a list of measured and predicted phases of these elements, in the same method. Most of those were relaxed by a learned potential and then loosely by DFT, which in a few left the potential's cell as it was.", "In our tests the cohesive energies of 22 transition metals missed by 0.4 eV per atom on average, and a compound carries its elements' errors in proportion.", "The formation energy leaves out zero-point energy, which matters with so much hydrogen.", "A label such as H1 counts that element's sites, in the structure's order.", "The formation energy is relative to bcc Cs, bcc Ba, antiferromagnetic δ-Mn (lower in r²SCAN than its usual form) and H₂ molecules.", "Our list of phases has no other structure of this formula, so none was compared.", "r²SCAN can give a metal moments that are too large, or that the real one lacks, and can choose the wrong order."], "caution": "Some of these results are doubtful; see the notes after them.", "values": {"formation_energy_eV_per_atom": -0.317, "energy_above_hull_meV_per_atom": 35, "cohesive_energy_eV_per_atom": 2.62, "band_gap_eV": 0.0, "states_at_fermi_level_per_eV_per_atom": 0.09, "unenhanced_sommerfeld_coefficient_mJ_per_K2_per_mol_of_atoms": 0.22, "density_g_per_cm3": 3.46, "volume_Å3_per_atom": 15.84, "magnetic_order": "ferromagnetic", "kind_of_order_is_decided_in_this_method": true, "net_moment_μB_per_formula_unit": 8.0, "dimensions_of_bonding": 3, "is_polar": false, "nearest_neighbours_Å": {"Mn–H": 1.73, "Ba–H": 2.73, "Cs–H": 3.12}, "neighbours": {"Cs": "8 H at 3.12 Å [CsH₈ cube]", "Ba": "12 H (8 at 2.73 and 4 at 2.95 Å) [distorted BaH₁₂ cuboctahedron]", "Mn": "6 H (4 at 1.73, 1 at 1.76 and 1 at 1.80 Å) [MnH₆ octahedron, angles 85 to 95°]", "H1": "2 Mn at 1.76 Å (180° apart)", "H2": "1 Mn at 1.80 Å and 4 Ba at 2.95 Å", "H3": "1 Mn at 1.73 Å, 2 Ba at 2.73 Å and 1 Cs at 3.12 Å"}, "shortest_distances_of_other_pairs_Å": {"Ba–Mn": 3.5, "Mn–Mn": 3.52}, "lowest_mixture_of_other_formulas": [{"formula": "BaMn2H6", "space_group": "P6/mmm", "share_of_atoms": 0.422, "formation_energy_eV_per_atom": -0.335, "structure_is_by_analogy": true}, {"formula": "Cs2MnH6", "space_group": "Fm-3m", "share_of_atoms": 0.281, "formation_energy_eV_per_atom": -0.221, "structure_is_by_analogy": true}, {"formula": "BaH2", "space_group": "Pnma", "share_of_atoms": 0.234, "formation_energy_eV_per_atom": -0.637, "structure_is_from": "the Materials Project"}, {"formula": "H2", "share_of_atoms": 0.062}], "energy_above_that_mixture_meV_per_atom": 35}, "structure": {"cell": {"a": 5.906, "c": 14.531}, "sites": [["Cs", "2a", 0, 0, 0], ["Ba", "4d", 0, 0.5, 0.25], ["Mn", "4e", 0, 0, 0.3789], ["H", "2b", 0, 0, 0.5], ["H", "4e", 0, 0, 0.2549], ["H", "16m", 0.2061, 0.2061, 0.3679]], "relaxed_in": "r²SCAN", "before_relaxation": {"source": "a calculated one, made by putting other elements into a structure from the Materials Project or the Crystallography Open Database and relaxing it with the learned potential PET-OMat", "space_group": "I4/mmm", "cell": {"a": 5.89, "c": 14.111}, "sites": [["Cs", "2a", 0, 0, 0], ["Ba", "4d", 0, 0.5, 0.25], ["Mn", "4e", 0, 0, 0.3801], ["H", "2b", 0, 0, 0.5], ["H", "4e", 0, 0, 0.261], ["H", "16m", 0.1997, 0.1997, 0.3705]]}}, "notes_on_the_results": {"notes": ["The states at the Fermi level are averaged over about 0.1 eV. Its bands overlap so little that this average may be what gives it most of them, so they and the Sommerfeld coefficient are only rough.", "Through its 12 H, Ba shares faces with 4 Ba and 4 Mn, and corners with 4 Ba. Through its 6 H, Mn shares faces with 4 Ba, and a corner with 1 Mn (Mn–H–Mn 180°). That count leaves out Cs.", "It has no gap, as the valence and conduction bands overlap, by at least 0.18 eV.", "Its bands, in r²SCAN, touch or overlap only slightly, and that functional can close a real gap."]}, "run_times": {"relaxation_and_ground_state": ["The learned potential PET-OMat, first guess at the structure, which DFT may not use (16 atoms): 7 s on 4 vCPUs (Intel Xeon).", "r²SCAN single point (16 atoms, 36 k-points, spin-polarised): 28 s on 4 vCPUs (Intel Xeon).", "r²SCAN relaxation, 5 runs (spin-polarised): from 8 s (16 atoms, 75 k-points, 2 steps) to 1.9 min (32 atoms, 100 k-points, 5 steps) on 16 vCPUs, summing to 3.8 min.", "r²SCAN single point, 4 runs (16 atoms, light settings): from 9 s (147 k-points) to 21 s (147 k-points, spin-polarised) on 4 vCPUs (Intel Xeon), summing to 66 s.", "r²SCAN single point, 13 runs (spin-polarised): from 8 s (32 atoms, 72 k-points, light settings) to 90 s (64 atoms, 128 k-points) on 16 vCPUs, summing to 5.7 min.", "r²SCAN single point with band energies, 6 runs (16 atoms, 512 k-points, spin-polarised): from 11 s (bands at 17 k-points) to 41 s (bands at 286 k-points) on 16 vCPUs (Intel Xeon), summing to 2.0 min.", "Together these used 3.2 vCPU-hours."]}}